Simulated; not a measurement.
{"material": "amorphous Ba₄₀Al₃₅Hf₂₅ oxide", "nominal_atomic_percent": {"Al": 14.43, "Ba": 16.49, "Hf": 10.31, "O": 58.76}, "how_its_cells_were_made": "The learned potential PET-MAD-S 1.6 cooled 6 melts of about 97 atoms (starting temperature 4300 to 4500 K) at 95 to 98 K/ps, with its pressure corrected to DFT's, to 45% of their starting temperature, and then to 300 K in a few ps. VASP, in r²SCAN+rVV10 without spin, then relaxed each glass's atoms and volume at 0 K. Springs kept the hot anions from pairing. So fast a quench leaves more disorder than a real glass has, and the composition may really crystallise or unmix.", "cell": "Number 4 of 6. One cell's values scatter about the glass's.", "atoms_in_the_cell": {"Al": 14, "Ba": 16, "Hf": 10, "O": 57}, "structure": {"method": "A learned potential's quench, last relaxed in r²SCAN+rVV10 by our DFT code.", "cubic_cell_side_angstrom": 11.626, "positions_angstrom": {"Al": [[7.93, 1.95, 8.49], [10.67, 1.19, 2.78], [0.26, 8.15, 3.33], [0.17, 10.79, 4.65], [9.43, 4.22, 10.63], [5.32, 8.45, 0.54], [5.6, 2.87, 6.55], [8.96, 2.7, 1.92], [9.15, 7.69, 3.76], [3.99, 5.69, 11.03], [9.05, 6.94, 9.64], [0.88, 5.73, 9.55], [2.12, 9.67, 1.01], [2.08, 0.81, 2.85]], "Ba": [[3.04, 6.54, 2.84], [4.18, 10.22, 3.74], [0.78, 3.9, 4.39], [3.16, 3.16, 9.01], [0.43, 7.03, 6.46], [8.18, 11.48, 5.17], [11.26, 5.84, 1.23], [4.8, 0.25, 0.07], [3.19, 8.69, 9.52], [6.44, 5.52, 8.63], [8.7, 10.12, 1.56], [6.65, 5.05, 1.05], [0.49, 0.85, 11.27], [7.87, 10.12, 9.68], [2.15, 0.29, 6.93], [8.32, 4.23, 5.03]], "Hf": [[4.36, 6.05, 5.91], [8.73, 7.98, 7.02], [5.65, 8.82, 6.87], [10.98, 3.5, 8.19], [5.68, 2.04, 3.06], [5.15, 0.04, 8.17], [10.68, 11.44, 8.01], [3.15, 3.31, 1.32], [6.43, 7.33, 3.92], [11.39, 9.16, 9.78]], "O": [[3.4, 2.0, 3.05], [10.03, 9.38, 7.91], [5.13, 2.63, 1.21], [4.49, 1.69, 7.16], [7.13, 3.06, 7.41], [9.99, 2.71, 3.4], [4.05, 5.11, 1.05], [6.94, 7.13, 6.13], [4.81, 8.13, 5.0], [6.09, 0.18, 2.93], [0.37, 6.42, 3.64], [11.25, 11.53, 6.12], [10.37, 10.98, 10.04], [5.55, 7.75, 2.17], [9.15, 3.02, 9.35], [9.37, 3.86, 0.7], [0.86, 10.34, 8.45], [6.12, 2.46, 4.96], [8.9, 0.72, 7.68], [2.55, 2.36, 11.39], [3.61, 0.14, 9.3], [7.4, 3.02, 2.58], [7.84, 8.91, 3.81], [4.44, 7.29, 7.55], [7.69, 7.77, 8.84], [4.79, 4.39, 6.86], [11.07, 4.77, 10.18], [9.53, 1.09, 1.42], [10.3, 8.22, 2.55], [8.13, 6.3, 3.29], [2.3, 5.76, 10.55], [1.77, 11.57, 4.33], [5.0, 7.14, 11.02], [0.12, 1.68, 8.43], [3.75, 9.26, 0.51], [10.53, 3.74, 6.37], [6.64, 0.93, 9.23], [0.65, 1.6, 2.32], [10.5, 11.26, 3.55], [5.45, 9.72, 8.7], [1.55, 8.58, 2.22], [5.39, 5.61, 4.18], [4.85, 4.47, 10.16], [1.64, 4.38, 2.08], [9.73, 7.44, 5.37], [2.57, 5.78, 5.37], [4.72, 10.6, 6.36], [1.02, 4.64, 8.16], [8.36, 5.59, 10.53], [0.71, 7.43, 9.14], [0.5, 9.1, 4.76], [6.51, 9.69, 0.24], [9.9, 8.08, 10.67], [1.04, 9.68, 11.26], [9.71, 6.44, 8.06], [2.49, 11.29, 1.6], [7.5, 9.67, 6.76]]}}, "density": {"method": "The volume that VASP's r²SCAN+rVV10 gave after the learned potential's quench.", "known_error": "It was 4% from the measured density (root mean square) in 45 oxide glasses and dense films.", "g_per_cm3": 5.57}, "thermal_conductivity": {"method": "Calculated by the harmonic theory of Allen and Feldman, in r²SCAN+rVV10 without spin, by our plane-wave PAW DFT code. That relaxed the cell's atoms again at its volume, to 0.003 eV/Å, and found its force constants by perturbation theory, at 500 eV and Γ. They were interpolated to 4×4×4 wavevectors, with the long-ranged forces of the Born charges. A mode's diffusivity sums its couplings to the others by the heat flux, and we gave that sum's delta function a Gaussian's standard deviation of 1 meV, which is four spacings of the lower half of the modes. The modes have Bose–Einstein statistics, and the structure is frozen at every temperature. Anharmonicity, the long free paths of sound waves, any electrons' heat and a film's interfaces are left out.", "known_error": "It usually reads low, and it failed its check on films. For about 55 bulk oxide glasses at room temperature, it gave a median 0.8 of the measured value, and 0.65 to 1.1 for eight in ten. About a quarter of those were measured as diffusivities, which we multiplied by our own heat capacities. For 19 oxide and nitride films the median was 0.8 too, but that range was 0.5 to 1.6, and it predicted the changes between one laboratory's films no better than assuming none. In–Zn and In–Ga–Zn oxides read 0.45 to 0.75, and no oxide of Hf or Zr could be checked. Other temperatures are nearly unchecked, and the cold values can be much lower still, as Si₃N₄'s was at 100 K.", "cautions": ["Some of these results are doubtful; see the notes after them."], "at_300_k_w_per_m_k": 0.551, "along_x_y_and_z_at_300_k_w_per_m_k": [0.585, 0.55, 0.517], "by_temperature_w_per_m_k": {"100 K": 0.311, "150 K": 0.405, "200 K": 0.471, "250 K": 0.518, "300 K": 0.551, "400 K": 0.592, "500 K": 0.616, "600 K": 0.63}, "notes_on_the_results": {"cautions": ["In this cell, some interpolated modes away from Γ are imaginary, and are left out."]}}, "dielectric_response": {"method": "Perturbation theory in r²SCAN+rVV10 by our DFT code, on a shifted 2×2×2 mesh, with the ions' part from the harmonic modes at Γ. One soft mode can dominate that part in a cell.", "known_error": "These weren't themselves checked against measurements. In 356 oxide cells both constants were a median 2% above those of a method in VASP, whose static constant erred by about 25% against measured oxides. That one was 1.6 to 1.8 times too high for five of nine films with much La or Zr, and only 0.4 to 0.6 of the four highest measured constants, those of Nb₂O₅, SrTa₂O₆, LaLuO₃ and a bismuth borate.", "electronic_dielectric_constant": 3.24, "static_dielectric_constant": 15.2, "mean_born_charges_e": {"Al": 2.58, "Ba": 2.68, "Hf": 4.18, "O": -2.12}}, "run_times": ["r²SCAN+rVV10 relaxation, perturbation theory with a field and Allen–Feldman sums in our DFT code (97 atoms): 654 s on 16 vCPUs (AMD EPYC)."]}